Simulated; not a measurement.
{"material": "amorphous Hf₀.₉Al₀.₁O₁.₁₉N₀.₅₁ on GaP", "family": "amorphous insulators on silicon, germanium and other cubic channels", "design": {"channel": "GaP", "host": "Hf", "guest": "Al", "share": 0.1, "nitrogen": 0.3}, "what": "one periodic stack of amorphous Hf₀.₉Al₀.₁O₁.₁₉N₀.₅₁ and GaP(001), with two interfaces", "formula": "Al5Ga48Hf42N27O63P40", "method": "A stack is periodic, with two abrupt interfaces on GaP(001), and has no native oxide, interlayer, hydrogen or fixed charge. Both of the channel's faces end in Ga. The insulator has just enough extra anions to take the electrons of the faces' cut bonds. The insulator was melted and quenched between the faces by the learned potential PET-MAD, with every mass set to 25 u, under restraints that keep the channel whole, its back bonds free of anions, the anions apart and the film unpolarised. Then r²SCAN relaxed it for up to about eight steps at one k-point, with the channel's inner planes held, and lined up the two sides by the potentials at their atoms. The insulator's edges are medians over 6 cells of the glass alone, which PET-MAD quenched and r²SCAN relaxed. They are from PBE0 with 1/ε∞ of exact exchange, in one snapshot of PET-MAD's zero-point and 300 K vibrations. The channel's edges are HSE06's at r²SCAN's lattice, with the valence edge raised as spin–orbit coupling raises r²SCAN's. The code is our DFT code, but for the channel's lattice and spin–orbit shift and the glass's ε∞, which are VASP's.", "check_against_measurements": {"summary": "This method failed its check, against internal photoemission from one group on 12 channels and photoemission from seven groups on silicon. Between channels, a change in the insulator's conduction edge over the channel's valence edge was 0.68 eV off (root mean square), where 0.5 was allowed and predicting no change gives 0.70. A change of insulator was 0.69 eV off for electrons, against 0.64, and 0.87 for holes, against 0.92. Without silica, both were about twice as far off as predicting no change. Against internal photoemission, the conduction edges of insulators other than silica lay 0.5 eV too low on silicon, on average, and 0.5 eV too high on germanium. Barriers for holes were 0.7 eV too high on average, and Al₂O₃'s and HfO₂'s on silicon 0.9 to 2.3 eV too high. Nine of the alloy channels weren't compared, SiGe among them. The channel's gap, which the barrier for electrons subtracts, is unchecked, as are the density, the permittivity and the bonds.", "properties": {}}, "caveats": ["The potential feels no long-range field, and it sets where the ions near the interface end up, and so the interface's dipole. Melting eight pairs again in r²SCAN moved their mean barriers by up to 0.7 eV, and the standard errors leave that out.", "A stack has a gap if r²SCAN gives it over 0.3 eV at its one k-point. The others are averaged in, and the mean is unsound if they are the majority.", "By our own rule, a cell is partly crystallised if its cations' strongest Bragg peak is over half a perfect crystal's. Glassy ones have 0.15 to 0.4 of it, and some lie between.", "The hybrid's gaps of these glasses can miss those of real films by about 2 eV either way. Silica's is 9.9 eV against a measured 8.9 (Afanas'ev and Stesmans, 2000)."], "this_stack": {"electron_barrier_ev": 0.902, "hole_barrier_ev": 1.24, "r2scan_gap_at_one_k_point_ev": 2.216}, "mean_of_all_stacks": {"electron_barrier_ev": 0.729, "hole_barrier_ev": 1.415, "percent_with_a_gap": 100.0}, "partly_crystallised": false, "strongest_bragg_peak_of_the_cations": 0.234, "mean_atom_of_the_channel_faces": {"bonds_to_insulator_anions": 2.188, "bonds_to_insulator_cations": 0.125, "bonds_along_the_face": 0.0, "share_with_under_four_bonds": 0.0}, "largest_force_left_ev_angstrom": 0.08, "quench_ps": 13.8, "structure_from_learned_potential": {"lattice_angstrom": [[10.9, 0.0, 0.0], [0.0, 10.9, 0.0], [0.0, 0.0, 29.678]], "sites_fractional": [["Ga", 0.0306, 0.0079, 0.4611], ["Ga", 0.2126, 0.2468, 0.4607], ["Ga", 0.9991, 0.5195, 0.4561], ["Ga", 0.2726, 0.7642, 0.4627], ["Ga", 0.4778, 0.0077, 0.4691], ["Ga", 0.7426, 0.2369, 0.4588], ["Ga", 0.51, 0.4886, 0.4587], ["Ga", 0.693, 0.7427, 0.463], ["P", 0.1203, 0.3872, 0.4113], ["P", 0.3662, 0.1348, 0.4179], ["P", 0.1347, 0.8723, 0.4141], ["P", 0.3726, 0.6155, 0.416], ["P", 0.6312, 0.3695, 0.4118], ["P", 0.8833, 0.1225, 0.4157], ["P", 0.6084, 0.8887, 0.4149], ["P", 0.8592, 0.6397, 0.4162], ["Ga", 0.9982, 0.2529, 0.3674], ["Ga", 0.2534, 0.0022, 0.368], ["Ga", 0.9984, 0.752, 0.3687], ["Ga", 0.2516, 0.5019, 0.3664], ["Ga", 0.4961, 0.2472, 0.3678], ["Ga", 0.75, 0.9993, 0.3693], ["Ga", 0.4967, 0.7493, 0.369], ["Ga", 0.7536, 0.5038, 0.367], ["P", 0.125, 0.125, 0.3214], ["P", 0.375, 0.375, 0.3214], ["P", 0.125, 0.625, 0.3214], ["P", 0.375, 0.875, 0.3214], ["P", 0.625, 0.125, 0.3214], ["P", 0.875, 0.375, 0.3214], ["P", 0.625, 0.625, 0.3214], ["P", 0.875, 0.875, 0.3214], ["Ga", 0.0, 0.0, 0.2755], ["Ga", 0.25, 0.25, 0.2755], ["Ga", 0.0, 0.5, 0.2755], ["Ga", 0.25, 0.75, 0.2755], ["Ga", 0.5, 0.0, 0.2755], ["Ga", 0.75, 0.25, 0.2755], ["Ga", 0.5, 0.5, 0.2755], ["Ga", 0.75, 0.75, 0.2755], ["P", 0.125, 0.375, 0.2295], ["P", 0.375, 0.125, 0.2295], ["P", 0.125, 0.875, 0.2295], ["P", 0.375, 0.625, 0.2295], ["P", 0.625, 0.375, 0.2295], ["P", 0.875, 0.125, 0.2295], ["P", 0.625, 0.875, 0.2295], ["P", 0.875, 0.625, 0.2295], ["Ga", 0.0, 0.25, 0.1836], ["Ga", 0.25, 0.0, 0.1836], ["Ga", 0.0, 0.75, 0.1836], ["Ga", 0.25, 0.5, 0.1836], ["Ga", 0.5, 0.25, 0.1836], ["Ga", 0.75, 0.0, 0.1836], ["Ga", 0.5, 0.75, 0.1836], ["Ga", 0.75, 0.5, 0.1836], ["P", 0.125, 0.125, 0.1377], ["P", 0.375, 0.375, 0.1377], ["P", 0.125, 0.625, 0.1377], ["P", 0.375, 0.875, 0.1377], ["P", 0.625, 0.125, 0.1377], ["P", 0.875, 0.375, 0.1377], ["P", 0.625, 0.625, 0.1377], ["P", 0.875, 0.875, 0.1377], ["Ga", 0.0064, 0.9928, 0.0939], ["Ga", 0.2565, 0.2454, 0.0891], ["Ga", 0.0129, 0.4873, 0.0912], ["Ga", 0.2542, 0.7414, 0.0942], ["Ga", 0.5034, 0.9968, 0.0913], ["Ga", 0.7544, 0.2508, 0.0899], ["Ga", 0.5099, 0.4925, 0.0886], ["Ga", 0.7538, 0.7422, 0.0919], ["P", 0.1257, 0.3501, 0.0361], ["P", 0.3909, 0.1262, 0.0417], ["P", 0.1322, 0.8644, 0.0495], ["P", 0.3691, 0.6145, 0.0463], ["P", 0.6446, 0.3719, 0.0372], ["P", 0.8839, 0.1141, 0.048], ["P", 0.6195, 0.8587, 0.0463], ["P", 0.8968, 0.6221, 0.0486], ["Ga", 0.0334, 0.1661, 0.9945], ["Ga", 0.2703, 0.9778, 0.007], ["Ga", 0.991, 0.7662, 0.0004], ["Ga", 0.269, 0.4724, 0.9977], ["Ga", 0.5315, 0.2306, 0.9891], ["Ga", 0.7505, 0.9888, 0.0076], ["Ga", 0.4722, 0.7566, 0.0009], ["Ga", 0.8019, 0.494, 0.998], ["O", 0.7743, 0.382, 0.6558], ["O", 0.2665, 0.7565, 0.6042], ["O", 0.6558, 0.7516, 0.7876], ["O", 0.6503, 0.0925, 0.9746], ["Hf", 0.5599, 0.218, 0.5405], ["Hf", 0.1295, 0.6342, 0.8965], ["Hf", 0.6941, 0.7941, 0.7217], ["Hf", 0.3495, 0.8834, 0.5538], ["O", 0.1653, 0.0284, 0.8685], ["N", 0.2121, 0.3279, 0.5192], ["N", 0.295, 0.3017, 0.6837], ["Hf", 0.1804, 0.4102, 0.8199], ["Hf", 0.0124, 0.0492, 0.6019], ["O", 0.9234, 0.9139, 0.4956], ["O", 0.0178, 0.4952, 0.8647], ["O", 0.4035, 0.8578, 0.4874], ["Hf", 0.5799, 0.9281, 0.6284], ["Hf", 0.4166, 0.9378, 0.7234], ["N", 0.7128, 0.8204, 0.5232], ["N", 0.415, 0.0189, 0.6468], ["O", 0.2427, 0.575, 0.8377], ["N", 0.9672, 0.6413, 0.6814], ["N", 0.1031, 0.2169, 0.5951], ["N", 0.7913, 0.5963, 0.5264], ["O", 0.8384, 0.3499, 0.7448], ["Hf", 0.626, 0.5984, 0.8295], ["O", 0.814, 0.0966, 0.7657], ["N", 0.2093, 0.8032, 0.8793], ["N", 0.203, 0.0098, 0.717], ["O", 0.9161, 0.9368, 0.883], ["Al", 0.7686, 0.5199, 0.9133], ["O", 0.9104, 0.1154, 0.6564], ["O", 0.0453, 0.9262, 0.6569], ["N", 0.3132, 0.3474, 0.7783], ["O", 0.6167, 0.3034, 0.7814], ["O", 0.5329, 0.8192, 0.6861], ["O", 0.1087, 0.7628, 0.7814], ["N", 0.1099, 0.1288, 0.4961], ["N", 0.4469, 0.9819, 0.8766], ["Hf", 0.165, 0.6517, 0.5594], ["N", 0.5006, 0.7954, 0.5905], ["O", 0.2793, 0.0929, 0.8009], ["Hf", 0.4483, 0.511, 0.9223], ["O", 0.2047, 0.4922, 0.5953], ["N", 0.1957, 0.2961, 0.8758], ["O", 0.4413, 0.136, 0.726], ["O", 0.7635, 0.541, 0.7876], ["Hf", 0.861, 0.0739, 0.8326], ["N", 0.4981, 0.4601, 0.8574], ["O", 0.9135, 0.4008, 0.5769], ["N", 0.4795, 0.7209, 0.8495], ["O", 0.3506, 0.2755, 0.5952], ["O", 0.5745, 0.6273, 0.487], ["Hf", 0.082, 0.6303, 0.7383], ["O", 0.8691, 0.8849, 0.9808], ["O", 0.314, 0.7996, 0.6846], ["O", 0.9809, 0.1726, 0.937], ["Hf", 0.0276, 0.2771, 0.5341], ["O", 0.6583, 0.8767, 0.9298], ["N", 0.5904, 0.2818, 0.6047], ["N", 0.4999, 0.5321, 0.7699], ["O", 0.5202, 0.5141, 0.5712], ["O", 0.7557, 0.4284, 0.8623], ["Hf", 0.6274, 0.6614, 0.5538], ["O", 0.0429, 0.6273, 0.5039], ["Hf", 0.3177, 0.15, 0.8632], ["O", 0.6587, 0.1012, 0.4926], ["Hf", 0.237, 0.9354, 0.652], ["Hf", 0.4601, 0.2131, 0.657], ["Al", 0.4037, 0.7179, 0.6423], ["O", 0.7273, 0.5904, 0.6127], ["Al", 0.8191, 0.4372, 0.5288], ["O", 0.6546, 0.127, 0.675], ["O", 0.1433, 0.0347, 0.9698], ["O", 0.2608, 0.5941, 0.7369], ["Hf", 0.8946, 0.5153, 0.6337], ["Hf", 0.0785, 0.9311, 0.9151], ["N", 0.5464, 0.3606, 0.694], ["Hf", 0.2581, 0.1503, 0.5531], ["Hf", 0.6428, 0.1418, 0.7438], ["N", 0.9401, 0.2515, 0.839], ["O", 0.51, 0.2094, 0.9259], ["O", 0.9303, 0.3862, 0.4885], ["O", 0.365, 0.8716, 0.9714], ["Hf", 0.5907, 0.4695, 0.6342], ["O", 0.2012, 0.8031, 0.5206], ["O", 0.0628, 0.2075, 0.7327], ["N", 0.5907, 0.9638, 0.7531], ["Hf", 0.3887, 0.4631, 0.7132], ["Hf", 0.1868, 0.919, 0.8085], ["O", 0.7556, 0.6579, 0.8761], ["O", 0.0245, 0.396, 0.6688], ["Hf", 0.8124, 0.7885, 0.9218], ["Al", 0.9909, 0.3498, 0.7251], ["Hf", 0.9033, 0.7399, 0.5312], ["O", 0.4739, 0.2277, 0.8404], ["N", 0.1994, 0.9916, 0.5842], ["Hf", 0.8875, 0.4179, 0.811], ["O", 0.4712, 0.356, 0.504], ["Hf", 0.1764, 0.3459, 0.6343], ["Hf", 0.5482, 0.8872, 0.8163], ["O", 0.9029, 0.8976, 0.5824], ["O", 0.9824, 0.673, 0.5912], ["Hf", 0.3611, 0.6608, 0.7948], ["N", 0.426, 0.0709, 0.5319], ["O", 0.6917, 0.6136, 0.7035], ["N", 0.0434, 0.4635, 0.7696], ["N", 0.4336, 0.5605, 0.6571], ["Hf", 0.9128, 0.7997, 0.6493], ["O", 0.694, 0.9722, 0.844], ["O", 0.8884, 0.1435, 0.5604], ["O", 0.6238, 0.4453, 0.9321], ["O", 0.8832, 0.4294, 0.9441], ["Hf", 0.7615, 0.2057, 0.6273], ["Hf", 0.6765, 0.4527, 0.7353], ["Hf", 0.3514, 0.4358, 0.5496], ["O", 0.246, 0.5547, 0.9387], ["Hf", 0.6132, 0.0409, 0.9067], ["Hf", 0.6115, 0.3116, 0.88], ["O", 0.7358, 0.8395, 0.6498], ["Hf", 0.0114, 0.3121, 0.8978], ["O", 0.7178, 0.3144, 0.5169], ["O", 0.403, 0.3939, 0.9718], ["O", 0.4812, 0.6817, 0.9436], ["Hf", 0.9936, 0.0259, 0.7245], ["Hf", 0.391, 0.8178, 0.9017], ["N", 0.3626, 0.8495, 0.7825], ["O", 0.7313, 0.1692, 0.8788], ["Al", 0.469, 0.3668, 0.8035], ["O", 0.3044, 0.5897, 0.5218], ["O", 0.7678, 0.6331, 0.9592], ["O", 0.8748, 0.8723, 0.7166], ["O", 0.0169, 0.9978, 0.792], ["N", 0.0185, 0.7444, 0.9365], ["Hf", 0.7797, 0.9915, 0.5316], ["O", 0.6751, 0.0535, 0.5866], ["Hf", 0.2572, 0.1873, 0.7403]]}, "structure_after_r2scan": {"lattice_angstrom": [[10.9, 0.0, 0.0], [0.0, 10.9, 0.0], [0.0, 0.0, 29.678]], "sites_fractional": [["Ga", 0.0323, 0.0048, 0.4627], ["Ga", 0.2211, 0.2502, 0.4575], ["Ga", 0.9959, 0.5286, 0.4591], ["Ga", 0.2793, 0.7599, 0.4662], ["Ga", 0.4807, 0.0142, 0.4696], ["Ga", 0.7332, 0.232, 0.4569], ["Ga", 0.5123, 0.4901, 0.4592], ["Ga", 0.6905, 0.7486, 0.4602], ["P", 0.1154, 0.3917, 0.4121], ["P", 0.369, 0.1358, 0.4165], ["P", 0.1381, 0.8693, 0.4153], ["P", 0.3748, 0.616, 0.4162], ["P", 0.6292, 0.3705, 0.4108], ["P", 0.883, 0.1224, 0.4162], ["P", 0.6042, 0.8908, 0.4126], ["P", 0.8569, 0.642, 0.4165], ["Ga", 0.9973, 0.2533, 0.368], ["Ga", 0.2525, 0.0009, 0.3685], ["Ga", 0.0002, 0.7534, 0.3694], ["Ga", 0.2506, 0.5026, 0.3669], ["Ga", 0.4968, 0.2479, 0.367], ["Ga", 0.7502, 0.9995, 0.3691], ["Ga", 0.4959, 0.7482, 0.3683], ["Ga", 0.754, 0.5037, 0.3672], ["P", 0.125, 0.125, 0.3214], ["P", 0.375, 0.375, 0.3214], ["P", 0.125, 0.625, 0.3214], ["P", 0.375, 0.875, 0.3214], ["P", 0.625, 0.125, 0.3214], ["P", 0.875, 0.375, 0.3214], ["P", 0.625, 0.625, 0.3214], ["P", 0.875, 0.875, 0.3214], ["Ga", 0.0, 0.0, 0.2755], ["Ga", 0.25, 0.25, 0.2755], ["Ga", 0.0, 0.5, 0.2755], ["Ga", 0.25, 0.75, 0.2755], ["Ga", 0.5, 0.0, 0.2755], ["Ga", 0.75, 0.25, 0.2755], ["Ga", 0.5, 0.5, 0.2755], ["Ga", 0.75, 0.75, 0.2755], ["P", 0.125, 0.375, 0.2295], ["P", 0.375, 0.125, 0.2295], ["P", 0.125, 0.875, 0.2295], ["P", 0.375, 0.625, 0.2295], ["P", 0.625, 0.375, 0.2295], ["P", 0.875, 0.125, 0.2295], ["P", 0.625, 0.875, 0.2295], ["P", 0.875, 0.625, 0.2295], ["Ga", 0.0, 0.25, 0.1836], ["Ga", 0.25, 0.0, 0.1836], ["Ga", 0.0, 0.75, 0.1836], ["Ga", 0.25, 0.5, 0.1836], ["Ga", 0.5, 0.25, 0.1836], ["Ga", 0.75, 0.0, 0.1836], ["Ga", 0.5, 0.75, 0.1836], ["Ga", 0.75, 0.5, 0.1836], ["P", 0.125, 0.125, 0.1377], ["P", 0.375, 0.375, 0.1377], ["P", 0.125, 0.625, 0.1377], ["P", 0.375, 0.875, 0.1377], ["P", 0.625, 0.125, 0.1377], ["P", 0.875, 0.375, 0.1377], ["P", 0.625, 0.625, 0.1377], ["P", 0.875, 0.875, 0.1377], ["Ga", 0.0027, 0.9963, 0.0937], ["Ga", 0.2538, 0.248, 0.0891], ["Ga", 0.0093, 0.4907, 0.0909], ["Ga", 0.2516, 0.744, 0.0938], ["Ga", 0.501, 0.9996, 0.091], ["Ga", 0.7513, 0.2541, 0.0898], ["Ga", 0.5073, 0.4954, 0.0887], ["Ga", 0.7505, 0.7458, 0.0918], ["P", 0.1196, 0.3545, 0.0368], ["P", 0.388, 0.1318, 0.0421], ["P", 0.1267, 0.8668, 0.0494], ["P", 0.3686, 0.6196, 0.0461], ["P", 0.6398, 0.3781, 0.0378], ["P", 0.8782, 0.1182, 0.0481], ["P", 0.6169, 0.8632, 0.0457], ["P", 0.8932, 0.6285, 0.0485], ["Ga", 0.0261, 0.1738, 0.9945], ["Ga", 0.2637, 0.985, 0.0083], ["Ga", 0.9807, 0.7756, 0.9998], ["Ga", 0.261, 0.4799, 0.9989], ["Ga", 0.5198, 0.2458, 0.9884], ["Ga", 0.7415, 0.9983, 0.006], ["Ga", 0.4689, 0.7636, 0.9995], ["Ga", 0.7936, 0.504, 0.998], ["O", 0.7502, 0.4265, 0.6653], ["O", 0.2622, 0.7792, 0.6045], ["O", 0.6406, 0.7729, 0.7883], ["O", 0.6414, 0.107, 0.9752], ["Hf", 0.5593, 0.2252, 0.543], ["Hf", 0.1183, 0.645, 0.8972], ["Hf", 0.6762, 0.8204, 0.7226], ["Hf", 0.3457, 0.9007, 0.5534], ["O", 0.1532, 0.0451, 0.872], ["N", 0.2158, 0.3335, 0.5152], ["N", 0.2754, 0.3243, 0.6829], ["Hf", 0.1609, 0.4246, 0.8213], ["Hf", 0.9985, 0.0679, 0.598], ["O", 0.9189, 0.9124, 0.4944], ["O", 0.0038, 0.5077, 0.8648], ["O", 0.409, 0.8625, 0.4888], ["Hf", 0.5706, 0.9594, 0.6281], ["Hf", 0.3984, 0.9609, 0.7241], ["N", 0.71, 0.8243, 0.5191], ["N", 0.4025, 0.0445, 0.6465], ["O", 0.2291, 0.5864, 0.8399], ["N", 0.9434, 0.6624, 0.6823], ["N", 0.0876, 0.2376, 0.5895], ["N", 0.7883, 0.597, 0.5367], ["O", 0.8247, 0.3653, 0.7454], ["Hf", 0.6025, 0.6189, 0.8286], ["O", 0.7916, 0.1173, 0.7697], ["N", 0.1948, 0.8188, 0.8803], ["N", 0.1864, 0.0321, 0.7174], ["O", 0.9029, 0.9459, 0.8827], ["Al", 0.7524, 0.5305, 0.9137], ["O", 0.8927, 0.1433, 0.6476], ["O", 0.0319, 0.9524, 0.6559], ["N", 0.2941, 0.3685, 0.7788], ["O", 0.5984, 0.3295, 0.7812], ["O", 0.5158, 0.8428, 0.685], ["O", 0.1037, 0.7755, 0.7857], ["N", 0.1227, 0.1308, 0.4916], ["N", 0.4327, 0.9966, 0.8782], ["Hf", 0.1598, 0.6732, 0.5612], ["N", 0.4972, 0.8215, 0.5908], ["O", 0.2593, 0.1138, 0.8022], ["Hf", 0.435, 0.519, 0.9234], ["O", 0.1938, 0.5078, 0.5921], ["N", 0.182, 0.3135, 0.8778], ["O", 0.4233, 0.1597, 0.727], ["O", 0.7433, 0.5543, 0.789], ["Hf", 0.8458, 0.0884, 0.8336], ["N", 0.4844, 0.4754, 0.8588], ["O", 0.8556, 0.3822, 0.588], ["N", 0.4596, 0.7411, 0.8482], ["O", 0.3367, 0.2966, 0.5956], ["O", 0.5819, 0.6282, 0.4857], ["Hf", 0.06, 0.6523, 0.7399], ["O", 0.8646, 0.8985, 0.9796], ["O", 0.2984, 0.8252, 0.6851], ["O", 0.9725, 0.176, 0.9363], ["Hf", 0.0272, 0.272, 0.5253], ["O", 0.6508, 0.891, 0.9325], ["N", 0.5789, 0.3069, 0.605], ["N", 0.4738, 0.5569, 0.7717], ["O", 0.5032, 0.5387, 0.5718], ["O", 0.746, 0.4363, 0.864], ["Hf", 0.6183, 0.6781, 0.5534], ["O", 0.0365, 0.642, 0.5052], ["Hf", 0.3037, 0.1672, 0.8645], ["O", 0.646, 0.0992, 0.4888], ["Hf", 0.2234, 0.9587, 0.651], ["Hf", 0.4448, 0.2402, 0.658], ["Al", 0.3986, 0.7487, 0.6449], ["O", 0.7058, 0.6257, 0.6166], ["Al", 0.8044, 0.4349, 0.5342], ["O", 0.6416, 0.1608, 0.6778], ["O", 0.1355, 0.0447, 0.9722], ["O", 0.2371, 0.6162, 0.7358], ["Hf", 0.8749, 0.5462, 0.6328], ["Hf", 0.0613, 0.946, 0.9172], ["N", 0.5245, 0.3884, 0.6943], ["Hf", 0.257, 0.1653, 0.5535], ["Hf", 0.6246, 0.1636, 0.7455], ["N", 0.9301, 0.2659, 0.839], ["O", 0.4989, 0.2207, 0.9253], ["O", 0.927, 0.405, 0.4954], ["O", 0.3597, 0.8801, 0.9729], ["Hf", 0.5691, 0.5033, 0.6361], ["O", 0.1991, 0.8197, 0.5203], ["O", 0.0463, 0.23, 0.732], ["N", 0.5733, 0.9838, 0.753], ["Hf", 0.3685, 0.4876, 0.7138], ["Hf", 0.1729, 0.9389, 0.8121], ["O", 0.736, 0.6683, 0.8767], ["O", 0.0068, 0.4186, 0.6667], ["Hf", 0.8007, 0.7977, 0.921], ["Al", 0.9759, 0.3738, 0.7239], ["Hf", 0.8956, 0.7462, 0.5329], ["O", 0.4574, 0.2451, 0.8393], ["N", 0.1874, 0.0096, 0.5834], ["Hf", 0.8702, 0.4316, 0.8112], ["O", 0.4713, 0.3696, 0.5055], ["Hf", 0.1589, 0.3643, 0.6316], ["Hf", 0.5309, 0.9061, 0.8165], ["O", 0.8841, 0.9094, 0.5828], ["O", 0.9818, 0.6906, 0.5934], ["Hf", 0.3322, 0.6849, 0.7949], ["N", 0.4203, 0.0827, 0.5321], ["O", 0.6662, 0.6417, 0.7063], ["N", 0.0264, 0.4848, 0.7695], ["N", 0.4153, 0.5885, 0.6584], ["Hf", 0.8971, 0.828, 0.6518], ["O", 0.6785, 0.9845, 0.8455], ["O", 0.9051, 0.1328, 0.5419], ["O", 0.6104, 0.4534, 0.9331], ["O", 0.8703, 0.4385, 0.9445], ["Hf", 0.7512, 0.2586, 0.6325], ["Hf", 0.6655, 0.4739, 0.7336], ["Hf", 0.342, 0.451, 0.5472], ["O", 0.2345, 0.5666, 0.9404], ["Hf", 0.6019, 0.0531, 0.9077], ["Hf", 0.5985, 0.3245, 0.879], ["O", 0.722, 0.875, 0.6531], ["Hf", 0.9951, 0.323, 0.8988], ["O", 0.7125, 0.3107, 0.5145], ["O", 0.3926, 0.3977, 0.9731], ["O", 0.4718, 0.6903, 0.9421], ["Hf", 0.9913, 0.0462, 0.7259], ["Hf", 0.3756, 0.8321, 0.9024], ["N", 0.345, 0.874, 0.7828], ["O", 0.7189, 0.1822, 0.8787], ["Al", 0.4504, 0.3897, 0.8041], ["O", 0.2931, 0.6063, 0.5189], ["O", 0.757, 0.6428, 0.9599], ["O", 0.8667, 0.8944, 0.718], ["O", 0.0049, 0.0144, 0.7924], ["N", 0.0052, 0.7542, 0.9361], ["Hf", 0.7723, 0.998, 0.53], ["O", 0.6673, 0.0793, 0.5823], ["Hf", 0.2422, 0.2121, 0.7407]]}, "definitions": "The barrier for holes is the channel's valence edge less the insulator's, and that for electrons is the insulator's conduction edge less the channel's. By our own rule, the glass's valence edge passes over one filled level for every 20 anions, which in oxides usually puts it 0.2 to 0.7 eV under the highest, and with nitrogen can put it further. Its conduction edge passes over up to as many empty levels that are spread over fewer than ten atoms.", "run_times": ["r²SCAN and HSE06 on the channel's crystal in our DFT code (8 atoms): 15 s on 16 vCPUs (AMD EPYC).", "melt, quench and vibrations of the glass with PET-MAD, 6 runs (105 atoms): 884 to 3,028 s each on 4 vCPUs (AMD EPYC, Intel Xeon).", "r²SCAN relaxation of the glass in our DFT code, 6 runs (105 atoms): 165 to 512 s each on 16 vCPUs (AMD EPYC, Intel Xeon).", "levels of the glass in our DFT code, once with HSE06 and twice with dielectric-dependent PBE0, 6 runs (105 atoms): 536 to 952 s each on 16 vCPUs (AMD EPYC, Intel Xeon).", "melt and quench of the insulator on the channel with PET-MAD, 10 runs (225 atoms): 927 to 1,206 s each on 16 vCPUs (AMD EPYC).", "r²SCAN relaxation of the stack in our DFT code, 10 runs (225 atoms): 258 to 734 s each on 16 vCPUs (AMD EPYC, Intel Xeon)."]}